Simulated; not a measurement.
{"formula": "LiPH2Se2", "space_group": "C2/m", "property": "spin–orbit splittings at the band edges", "method": {"name": "r²SCAN with spin–orbit coupling", "program": "dft", "known_error": "In our tests on 11 semiconductors with no atom heavier than tellurium, r²SCAN's split-off energies were typically 5% under the measured ones (in Carrier and Wei, arXiv:cond-mat/0403409), while its gaps are usually too narrow, and its spin splittings have had only one test against measurement (Sakano et al., arXiv:1205.3005)."}, "notes": ["The bands, and so the gap, were made self-consistent with spin–orbit coupling, with no atom moved.", "The crystal has an inversion, which with time reversal keeps every level twofold, so no band's spins are split.", "Coordinates of k are in the reciprocal axes of the conventional cell.", "The remaining notes are on the crystal's structure and ground state.", "The gap in r²SCAN+rVV10 is typically 20 to 30% too narrow, by our tests."], "values": {"r²SCAN_gap_without_the_coupling_eV": 1.87, "r²SCAN_gap_with_the_coupling_eV": 1.87, "valence_top_at": "zone-boundary point k = (1, 0, −0.5)", "conduction_bottom_at": "zone-boundary point k = (1, 0, −0.5)", "valence_spin_splitting_meV": 0, "valence_spin_splitting_coefficient_α_eV_Å": 0, "conduction_spin_splitting_meV": 0, "conduction_spin_splitting_coefficient_α_eV_Å": 0}, "structure": {"cell": {"a": 10.231, "b": 6.909, "c": 6.557, "beta": 110.07}, "sites": [["Li", "4g", 0, 0.2434, 0], ["P", "4i", 0.2998, 0, 0.2688], ["H", "8j", 0.1229, 0.3399, 0.6177], ["Se", "4i", 0.1016, 0, 0.3223], ["Se", "4i", 0.2993, 0, 0.9378]], "relaxed_in": "r²SCAN+rVV10", "starting_structure": "a calculated one, made by putting other elements into a structure from the Materials Project or the Crystallography Open Database and relaxing it with the learned potential PET-OMat"}, "ground_state": {"method": "r²SCAN+rVV10", "program": "dft", "energy_above_hull_meV_per_atom": 8, "magnetic_order": "none"}, "notes_on_the_results": {"notes": ["Without the coupling, neither edge is a threefold level that lies clear of the other bands, so no split-off energy is given."]}, "run_times": {"this_property": ["r²SCAN single point, 2 runs (12 atoms): 8 s (48 k-points) and 18 s (180 k-points) on 4 vCPUs (Intel Xeon).", "r²SCAN single point with band energies (12 atoms, 48 k-points, bands at 101 k-points): 7 s on 16 vCPUs (AMD EPYC).", "r²SCAN single point with band energies (12 atoms, 48 k-points, bands at 25 k-points): 13 s on 4 vCPUs (Intel Xeon).", "r²SCAN+SOC single point with band energies (12 atoms, 48 k-points, with a search for the band edges over many further k-points): 7 s on 16 vCPUs (AMD EPYC).", "Together these used 6.3 vCPU-minutes."]}}